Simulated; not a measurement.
{"formula": "ScUSe3", "space_group": "Cmcm", "property": "plasma frequency and Fermi velocity", "method": {"name": "r²SCAN", "program": "The DFT code and BoltzTraP2 26.3.1", "known_error": "In our tests on 28 metals, its plasma frequencies missed the measured ones by 13% in the median and were mostly too high, most of all in the magnets Fe and FeSn, at 1.7 and 2.6 times the measured."}, "notes": ["BoltzTraP2 interpolated the bands from 552 irreducible k-points. The sums over the Fermi surface are at 300 K, without spin–orbit coupling. The plasma frequency is Drude's, unscreened. All electrons are taken to have one mean free path λ, which isn't calculated. Correlations that make electrons heavier are left out.", "In reality an actinide's 5f bands are much changed by spin–orbit coupling and by correlation, which are left out, so these figures are only a rough guide wherever those bands reach the Fermi level.", "These are the figures of the magnetic order that is given, and can change much with that order.", "The remaining notes are on the crystal's structure and ground state.", "A partly filled 5f shell has several states in r²SCAN, and a calculation can end in one that is up to 0.1 eV per atom above the lowest, with another gap and another ranking of the magnetic orders.", "The ground state's moments on uranium are the spins alone, without the orbital moments that spin–orbit coupling brings. The real moments on uranium, and their order, may be quite different, or they may vanish.", "r²SCAN puts the filled 5f levels of uranium too high and the empty ones too low, which can close a gap.", "The ground state's band edges weren't searched for again with spin–orbit coupling, so its gap with that may be too wide. The ground state's two gaps alone don't show whether spin–orbit coupling has inverted the bands.", "r²SCAN can give a metal moments that are too large, or that the real one lacks, and can choose the wrong order."], "caution": "Some of these results are doubtful; see the notes after them.", "values": {"plasma_frequency_eV": 0.47, "rms_fermi_velocity_1e5_m_per_s": 1.52, "resistivity_times_mean_free_path_1e-16_ohm_m2": 390, "lowest_plasma_frequency_eV": 0.25, "highest_plasma_frequency_eV": 0.7, "resistivity_times_mean_free_path_along_best_axis_1e-16_ohm_m2": 173, "resistivity_times_mean_free_path_along_worst_axis_1e-16_ohm_m2": null}, "structure": {"cell": {"a": 3.924, "b": 12.783, "c": 9.696}, "sites": [["Sc", "4a", 0, 0, 0], ["U", "4c", 0, 0.2519, 0.25], ["Se", "4c", 0, 0.9204, 0.25], ["Se", "8f", 0, 0.3588, 0.5592]], "relaxed_in": "r²SCAN", "starting_structure": "a calculated one from the Open Quantum Materials Database"}, "ground_state": {"method": "r²SCAN", "program": "dft", "energy_above_hull_meV_per_atom": 0, "magnetic_order": "antiferromagnetic"}, "notes_on_the_results": {"notes": ["The plasma frequency is 0.70 eV along a, 0.32 along b and 0.25 along c, with a root mean square of 0.47. On their own k-mesh, these sums have 0.089 states per eV and atom at the Fermi level.", "The resistivity times λ is 173 × 10⁻¹⁶ Ω m² along a, 899 along b and 1200 along c, with a harmonic mean of 390. A product of over 999 isn't given as a value, since it is only rough, and the k-mesh's noise can make it far too low.", "In this method it has few carriers, whose number rests on a slight overlap of the bands, so these figures are only rough.", "The remaining notes are on the crystal's structure and ground state.", "The ground state's bands, in r²SCAN, touch or overlap only slightly, and that functional can close a real gap."]}, "run_times": {"this_property": ["r²SCAN single point with band energies, 8 runs (20 atoms, 216 k-points, spin-polarised): from 1.9 min (bands at 40 k-points) to 9.6 min (bands at 276 k-points) on 16 vCPUs (Intel Xeon), summing to 42 min.", "BoltzTraP2, band interpolation and Boltzmann transport, 4 runs (20 atoms, 20 bands): from 4 s (552 irreducible k-points) to 6 s (216 irreducible k-points) on 4 vCPUs (AMD EPYC), summing to 21 s.", "Together these used 11 vCPU-hours."]}}